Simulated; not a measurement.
{"formula": "CaYCuS3", "space_group": "P2_1/m", "property": "relaxed structure and formation energy", "method": {"name": "r²SCAN", "program": "dft", "known_error": "On compounds other than oxides and halides in our tests, it missed measured formation enthalpies by 0.06 eV per atom and volumes by 1.6% on average. Its competing phases and elements may have used any of our builds. Put on one zero, their energies agreed within 0.13 meV per atom in nine of ten, but about one magnetic run in fifty ended in another state."}, "notes": ["The hull is built from a list of measured and predicted phases of these elements, in the same method. Most of those were relaxed by a learned potential and then loosely by DFT, which in a few left the potential's cell as it was.", "In our tests the cohesive energies of 22 transition metals missed by 0.4 eV per atom on average, and a compound carries its elements' errors in proportion.", "A label such as S1 counts that element's sites, in the structure's order.", "r²SCAN puts Cu's and Ag's filled d levels too high, so such a compound's gap is typically 0.6 to 1.1 eV too narrow, and can close."], "structure": {"cell": {"a": 8.017, "b": 3.842, "c": 8.484, "beta": 102.08}, "sites": [["Ca", "2e", 0.1822, 0.25, 0.2336], ["Y", "2e", 0.6706, 0.25, 0.1736], ["Cu", "2e", 0.0844, 0.25, 0.5832], ["S", "2e", 0.0976, 0.25, 0.8603], ["S", "2e", 0.575, 0.25, 0.8379], ["S", "2e", 0.7796, 0.25, 0.4965]], "relaxed_in": "r²SCAN", "before_relaxation": {"source": "a calculated one from the Open Quantum Materials Database", "space_group": "P2_1/m", "cell": {"a": 7.771, "b": 3.834, "c": 8.832, "beta": 102.61}, "sites": [["Ca", "2e", 0.2037, 0.25, 0.2638], ["Y", "2e", 0.6815, 0.25, 0.1663], ["Cu", "2e", 0.084, 0.25, 0.5873], ["S", "2e", 0.0755, 0.25, 0.8488], ["S", "2e", 0.5751, 0.25, 0.8433], ["S", "2e", 0.7654, 0.25, 0.4821]]}}, "values": {"formation_energy_eV_per_atom": -1.886, "energy_above_hull_meV_per_atom": 15, "cohesive_energy_eV_per_atom": 5.05, "band_gap_eV": 0.86, "gap_is_direct": true, "least_direct_gap_eV": 0.86, "density_g_per_cm3": 3.75, "volume_Å3_per_atom": 21.3, "magnetic_order": "none", "dimensions_of_bonding": 3, "is_polar": false, "nearest_neighbours_Å": {"Cu–S": 2.33, "Y–S": 2.7, "Ca–S": 2.89}, "neighbours": {"Ca": "7 S at 2.89 to 3.10 Å", "Y": "6 S at 2.70 to 2.79 Å and 2 Cu at 3.18 Å [YS₆ octahedron, angles 86 to 97°]", "Cu": "4 S (1 at 2.33, 2 at 2.38 and 1 at 2.40 Å), 2 Cu at 2.59 Å and 2 Y at 3.18 Å [CuS₄ tetrahedron, angles 98 to 114°]", "S1": "1 Cu at 2.33 Å, 2 Y at 2.73 Å and 3 Ca (2 at 2.93 and 1 at 3.10 Å)", "S2": "3 Y (2 at 2.74 and 1 at 2.79 Å) and 2 Ca at 2.89 Å", "S3": "3 Cu (2 at 2.38 and 1 at 2.40 Å), 1 Y at 2.70 Å and 2 Ca at 2.96 Å"}, "shortest_distances_of_other_pairs_Å": {"Ca–Cu": 3.22, "Ca–Ca": 3.84, "Y–Y": 3.84}, "lowest_mixture_of_other_formulas": [{"formula": "YCuS2", "space_group": "Pnma", "share_of_atoms": 0.667, "formation_energy_eV_per_atom": -1.603, "structure_is_from": "the Materials Project"}, {"formula": "CaS", "space_group": "Fm-3m", "share_of_atoms": 0.333, "formation_energy_eV_per_atom": -2.461, "structure_is_from": "the Materials Project"}], "energy_above_that_mixture_meV_per_atom": 3}, "notes_on_the_results": {"notes": ["DFT reaches this structure both by itself and after a learned potential has taken the relaxation's first steps. No distortion of lower symmetry was looked for, except any that an order of spins or orbitals brings, so the crystal may be unstable against one.", "Through its 7 S, Ca shares faces with 2 Ca, edges with 2 Ca, 4 Y and 3 Cu, and corners with 6 Y and 3 Cu. Through its 6 S, Y shares edges with 4 Ca, 4 Y and 2 Cu, and corners with 6 Ca and 1 Cu. Through its 4 S, Cu shares edges with 3 Ca, 2 Y and 2 Cu, and corners with 3 Ca, 1 Y and 2 Cu (Cu–S–Cu 108°).", "The formation energy is relative to fcc Ca, hcp Y (ferromagnetic in r²SCAN, unlike the real metal; the moments lower that metal by about 40 meV per Y atom), fcc Cu and orthorhombic S₈.", "The crystal lies 15 meV per atom above another structure of this formula, one from OQMD in space group Pnma. That structure has a formation energy of −1.901 eV per atom and 20.7 Å³ per atom, and is listed with 24 atoms in its primitive cell. On its own mesh of k-points, that structure's gap is 1.5 eV in r²SCAN.", "No moments survive from a start with parallel spins.", "The band gap is direct, at Γ. The valence bands are as high at a point near k = (0.14, 0, −0.31), to within 0.01 eV. Here k is in the reciprocal axes of the conventional cell."]}, "run_times": {"relaxation_and_ground_state": ["The learned potential PET-MAD, first guess at the structure, which DFT may not use (12 atoms): 12 s on 4 vCPUs (AMD EPYC).", "r²SCAN single point, 3 runs (12 atoms): from 11 s (36 k-points, spin-polarised) to 19 s (150 k-points) on 4 vCPUs (AMD EPYC), summing to 41 s.", "r²SCAN single point, 2 runs (12 atoms, 192 k-points): 8 to 10 s each on 16 vCPUs (AMD EPYC).", "r²SCAN relaxation (12 atoms, 72 k-points, 5 steps): 12 s on 16 vCPUs (AMD EPYC).", "r²SCAN relaxation (12 atoms, 36 k-points, 5 steps): 15 s on 4 vCPUs (AMD EPYC).", "r²SCAN single point with band energies (12 atoms, 90 k-points, bands at 168 k-points): 9 s on 16 vCPUs (AMD EPYC).", "r²SCAN single point with band energies (12 atoms, 90 k-points, bands at 33 k-points): 20 s on 4 vCPUs (AMD EPYC).", "Together these used 16 vCPU-minutes."]}}